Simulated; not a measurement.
{"formula": "C18H14N2O2S2", "space_group": "P2_1/c", "property": "Bader charges", "method": {"name": "r²SCAN+rVV10, with Bader's analysis of the density", "program": "our DFT code", "known_error": "In our tests on over 100 crystals, our DFT code's and VASP's mean charges of an element differed by 0.01 e in the median, and by about 0.3 e at most, in perchlorates, where our DFT code's match a calculation with all the electrons."}, "notes": ["Sites are numbered by element in the order of the structure's list, and are given only where an element's atoms differ by 0.05 e or more.", "A Bader charge is not an oxidation state: in a salt it's usually smaller, and in an alloy it also counts how the atoms share the space.", "Our own script averages the atoms' charges, and gives any maximum of the density on a bond between two like atoms of a non-metal or metalloid to those atoms.", "The remaining notes are on the crystal's structure and ground state.", "In a crystal of molecules, the gap in r²SCAN+rVV10 was typically 35 to 45% narrower than by G₀W₀ in our tests."], "structure": {"cell": {"a": 3.829, "b": 10.384, "c": 18.429, "beta": 92.42}, "sites": [["C", "4e", 0.0629, 0.1277, 0.264], ["C", "4e", 0.0753, 0.5593, 0.9931], ["C", "4e", 0.1031, 0.0165, 0.3833], ["C", "4e", 0.1187, 0.1322, 0.1903], ["C", "4e", 0.1749, 0.0236, 0.3069], ["C", "4e", 0.2358, 0.1289, 0.0419], ["C", "4e", 0.2919, 0.0301, 0.158], ["C", "4e", 0.3545, 0.577, 0.7737], ["C", "4e", 0.4114, 0.574, 0.7004], ["H", "4e", -0.048, 0.1378, 0.0435], ["H", "4e", 0.023, 0.2135, 0.1584], ["H", "4e", 0.079, 0.7064, 0.2122], ["H", "4e", 0.3096, 0.105, 0.9872], ["H", "4e", 0.3585, 0.2195, 0.0596], ["H", "4e", 0.4507, 0.6572, 0.8065], ["H", "4e", 0.4462, 0.1506, 0.8253], ["O", "4e", 0.3575, 0.0243, 0.0867], ["N", "4e", 0.1742, 0.5838, 0.9252], ["S", "4e", 0.0928, 0.6474, 0.0725]], "relaxed_in": "r²SCAN+rVV10", "starting_structure": "a measured one from the Crystallography Open Database"}, "values": {"mean_charges_e": {"C": 0.19, "H": 0.06, "O": -1.16, "N": -1.27, "S": 0.23}, "charges_of_unlike_sites_e": {"C1": -0.03, "C2": 0.38, "C3": 0.49, "C4": -0.03, "C5": 0.02, "C6": 0.42, "C7": 0.53, "C8": -0.02, "C9": -0.01}, "mean_basin_volumes_Å3": {"C": 9.4, "H": 6.1, "O": 14.3, "N": 15.7, "S": 25.2}}, "ground_state": {"method": "r²SCAN+rVV10", "program": "our DFT code", "energy_above_hull_meV_per_atom": 234, "magnetic_order": "none"}, "notes_on_the_results": {"notes": ["The remaining notes are on the crystal's structure and ground state.", "Its volume ends 7% smaller than in the measured structure from which it began. The calculation leaves out thermal and zero-point expansion."]}, "run_times": {"this_property": ["Our DFT code, r²SCAN+rVV10 single point with Bader charges (76 atoms, 54 k-points): 73 s on 16 vCPUs (Intel Xeon)."]}}